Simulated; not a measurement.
{"film": "amorphous Sn–Zn oxide (Sn:Zn = 2:1)", "defect": "one added H", "series": "Added H atoms in amorphous Sn–Zn oxide (Sn:Zn = 2:1), from site to site", "method": "Plane-wave PAW DFT in our DFT code, at the one k-point (¼, ¼, ¼) and at the film's own fixed lattice. r²SCAN found the structures, with the middle of a smooth cutoff at 330 eV in the searches and then at 540 eV. HSE06, DD-PBE0 and HISS are single points at those structures, at 510 eV. DD-PBE0 has 1/ε∞ = 0.261 of exact exchange, by the film's calculated ε∞, and HISS is a double range-separated hybrid. An even number of electrons was relaxed without spin, and then tested for a lower magnetic state in r²SCAN, but in the hybrids only at saddles with a narrow gap. \"HSE06, relaxed\" is no single point, but has each structure converged again in HSE06. At each charge DFT relaxed starting structures about the site, and for a full shell that stayed there a learned potential proposed more. The lowest form at the site was taken, which needn't be the lowest in the cell. Where hops were searched, it then settled, step by step, into any lower minimum that it reaches with its electrons kept, either over less than 0.2 eV or, if that minimum is no hop away, by a way no higher than its lowest hop. Values are for the settled form unless they say otherwise. H was searched throughout one sphere, of radius 3.5 Å about an O, so its forms lie at different places. At +1 it's a hydroxyl. At −1 it was searched as H⁻ on metal, and separately as a hydroxyl beside two electrons that metals trap within 4.2 Å of the H, and a level takes the lower of those in each method unless it says otherwise. That second search mostly began by drawing two metals together as the O between them made way, or by making room for a lone pair on any Sn, Sb or Ge. It had no learned potential, hops or settling, so how fast its form arises is unknown, and charge 0 wasn't started from it. A formation energy has the Fermi level at the conduction edge, counts O from ½O₂ and H from ½H₂ at rest, and has Kumagai and Oba's correction for a charge's images. A level (q/q′) is the Fermi level at which those charges tie. Levels are counted from the same method's conduction edge in the perfect cell, with its atoms at rest, so a negative one is in the gap and a positive one in the band. That edge is at Γ, from a 2×2×2 mesh. Electrons that spread over more than a quarter of the atoms are the band's, and give no value. Atoms' shares and charges, lengths and harmonic wavenumbers are r²SCAN's. A free energy adds the ideal gas and three modes for each atom that comes or goes, and no other change in the film's vibrations or edges. To see whether the glass itself had relaxed, each full shell's form was undone, with any missing O put back in the best of up to 25 holes. A form one hop away wasn't, and may include such a gain. It's the end of one of the lowest few hops, and others may end lower. A metal counts as bonded to O and to H within 2.6 and 2.35 Å for Sn and 2.5 and 2.25 Å for Zn. A bond to O is broken or made if it passes that by 0.15 Å on both sides. Coordinates are in Å from the O, the vacant site, the H or the middle of two H.", "film's_making": "The film is modelled by 6 cubic and periodic cells of 152 atoms, with no surface and no hydrogen of their own. They're fully oxidised (Sn at +4, Zn at +2), so no cation dopes them, and they have no carriers. A learned potential cooled each from a melt, at 30 K/ps from 1,900 to 700 K, at no pressure. Its cations began mixed at random, and cells so small can't show whether they would separate. r²SCAN relaxed the cells to zero pressure, though a cube keeps a shear stress, mostly of 1 to 2 GPa, and aged them: it put a vacancy (neutral, and +2) or a proton at each O, or a hydride beside each metal atom, relaxed, undid that and relaxed again, and kept forms that were over 0.04 eV lower with no O–O or metal–metal bond. A wider search can still find lower ones. A sputtered or ALD film isn't made so, and its structure may differ.", "known_errors": "A random sample of defects was repeated, across some tens of amorphous oxides of In or Sn with various other cations. At the same structures, 34 r²SCAN levels differed in VASP by 0.03 eV, and 70 formation energies by 0.05 (root mean squares; 2 and 4% of the gap). From each method's conduction edge, 136 levels lay on average 0.53 eV higher in r²SCAN than in the RPA with G₀W₀'s edge, and 0.38 higher in HSE06 (20 and 14% of G₀W₀'s gap). DD-PBE0's and HISS's differed from the RPA's by 2 and 4% of it (root mean squares), though their gaps are 19 and 23% wider. None of those was a one-electron level, or that of a hydroxyl's own search. At 16 sites in ten oxides with other cations than In, Ga and Zn, about 50% more starts were added to r²SCAN's search for a hydroxyl at −1. Fourteen kept their energy within 0.05 eV. One came out 0.09 eV higher, and one 0.74 lower, which lowers its level by about a third of r²SCAN's gap. The following tests are of the same methods in amorphous In–Ga–Zn oxides. At 34 sites r²SCAN's search was repeated with twice the effort and another seed. Of their 60 forms, 49 kept their energy within 0.05 eV. Seven came out lower, by up to 0.4 eV (about 30% of r²SCAN's gap), and four higher, by up to 0.75. Forms in five compositions were relaxed again in cells eight times as large, in r²SCAN at the lower cutoff and with no new search. Some bare vacancies then gave their electrons to the band, and fell by 0.4 to 1.5 eV (30% of r²SCAN's gap or more), so the small cell can hold forms that a film wouldn't. They were all three neutral ones whose filled level lay within 0.3 eV of the conduction edge, three of 13 from there to 0.7, and seven of nine at +1 within 0.6, but none of 13 deeper forms. With electrons kept at the defect, 39 levels moved by 0.05 eV (root mean square; 4% of that gap), and 81 formation energies by 0.06, but 20 others, in which more than five atoms move over 0.5 Å, by 0.18 (15%). Those tests were made before the hydroxyl was searched at −1. With about twice the starts its energy stayed within 0.05 eV at 17 of 24 sites, fell at six, by up to 0.3 eV (about 25% of r²SCAN's gap), and rose at one, by 0.4. A site then also starts from the whole cell's other minima, which lowered about one in eight, by a median of 0.3 eV and up to 1.2. Others may be missed by as much. In cells eight times as large, 20 forms with two electrons trapped beside one H were relaxed again too. Five of the nine whose filled level lay over r²SCAN's conduction edge or within 0.3 eV of it gave them to the band, but none of 11 deeper ones. With their electrons kept, their levels moved by 0.05 eV (root mean square; 3% of r²SCAN's gap). With the hydroxyl, 13 r²SCAN levels differed in VASP by 0.02 eV (2% of the gap), and 11 lay on average 0.57 eV over the RPA's, HSE06's 0.36 over, DD-PBE0's 0.04 under and HISS's 0.06 over (19, 12, 1 and 2% of G₀W₀'s gap). The correction for images puts its whole charge at the H, which by a model of two point charges lowers its level by about 0.02 eV.", "lab_check": "Nothing that this method gives for defects in this film has been checked against measurements. Against six measured amorphous oxides with Sn or Mg, HSE06's gaps were on average 31% too narrow, and HISS's and DD-PBE0's 12 and 15% off (root mean squares). What follows is of the same method in oxides of In, Ga and Zn alone. We found no measured thermodynamic level or formation energy of this defect in an amorphous film, so those and their trends with composition are unchecked. r²SCAN and HSE06 make H a shallow donor in crystalline ZnO, In₂O₃ and β-Ga₂O₃, as H or muonium is observed to be, while DD-PBE0 and HISS put its (+1/−1) level 0.3 eV under β-Ga₂O₃'s conduction edge. In dense amorphous InGaZnO₄ each method makes the lowest H⁺ stabler than the lowest H⁻ up to the conduction edge, in all eight cells, and in HSE06 no neutral atom was stable at any of 58 sites, as measured carriers and muons imply. A hydroxyl beside two trapped electrons, which was searched after that check, is stabler than the cell's lowest H⁺ at the edge in one of them in DD-PBE0 and HISS, and in none in r²SCAN or HSE06. With no bar set, H⁻'s filled level there (at the 50 or so sites where it stood out from the valence band) was on average 27% shallower in HSE06 than a measured state that grows with H but may be OH's, and 3 to 6% deeper in HISS and DD-PBE0. Five of hydrogen's harmonic wavenumbers in crystalline ZnO and In₂O₃ were 5.3% from measured ones in r²SCAN (root mean square, with the stretches' anharmonicity taken out), which just misses our bar of 5%. HSE06's gap of amorphous InGaZnO₄ is 21% under measured ones, and DD-PBE0's and HISS's are 8 to 9% over.", "cell": {"atoms": "Sn38 Zn19 O95", "side_Å": 12.23, "film's_density_g/cm³": 6.33}, "site": "cell 4, site 99, an O that was chosen at random, apart from its cell's others", "cell's_gap_eV": {"r²SCAN": 1.15, "HSE06": 2.21, "DD-PBE0": 3.02, "HISS": 3.21, "HSE06, relaxed": 2.28}, "calculated_static_permittivity_in_the_correction": 14.4, "charges": [{"charge": "+1", "starting_structures": "59, of which 8 went to another place or bonding", "hydrogen_is": "a hydroxyl", "hydrogen": [{"nearest_O_Å": 0.989, "next_O_Å": 1.73, "between_those_O_Å": 2.63, "nearest_O's_metals": "Sn at 2.12 Å (6 O), Sn at 2.13 Å (5 O)", "Bader_charge_e": 0.63}], "from_the_chosen_site_Å": 3.05, "film's_change": {"furthest_move": "O by 0.48 Å", "bonds_broken": "2 Sn–O and 1 Zn–O", "bonds_made": "2 Sn–O"}, "atoms_within_3.5_Å_xyz": "H 0.00 0.00 0.00; O -0.71 0.35 0.60; O 0.70 -0.13 -1.58; O 2.28 0.29 0.73; Sn -2.48 0.25 -0.59; Zn 1.96 -1.60 0.94; Sn -0.64 0.08 2.70; O 0.43 -1.60 2.30; Sn 2.37 0.98 -1.23; Zn 0.31 -2.17 -2.01; O -1.83 -0.28 -2.39; Zn -0.74 2.99 0.06; O 1.65 -2.68 -0.76; O -2.91 -1.40 0.26; O -2.48 2.21 -0.21; Sn -0.20 0.64 -3.29; O 0.37 2.95 1.61", "H's_wavenumbers_cm⁻¹": [3255, 1019, 789], "formation_energy_eV": {"r²SCAN": -1.19, "HSE06": -1.09, "DD-PBE0": -0.76, "HISS": -0.85}, "of_which_the_images'_correction_in_r²SCAN_eV": 0.08, "to_add_for_a_free_energy_eV": {"for its H, against 0.05 bar of H₂": {"100 °C": 0.43, "250 °C": 0.55}}}, {"charge": "0", "searched_without": "any start from the hydroxyl beside trapped electrons, which with one electron may be a form too, and the lowest", "starting_structures": "2, of which 2 gave electrons to the conduction band", "no_form": "r²SCAN found none here, and the hybrids weren't tried."}, {"charge": "−1", "searched_as": "H⁻ on metal", "starting_structures": "45, of which 9 went to another place or bonding and 18 gave electrons to the conduction band", "hydrogen_is": "H on metal", "hydrogen": [{"nearest_O_Å": 2.397, "its_metals": "Zn at 1.53 Å (3 O), Zn at 1.70 Å (4 O)", "Bader_charge_e": -0.36}], "from_the_chosen_site_Å": 4.25, "film's_change": {"furthest_move": "O by 1.08 Å", "move_over_0.5_Å": "2 O", "bonds_broken": "1 Sn–O and 2 Zn–O", "bonds_made": "1 Sn–O and 1 Zn–O"}, "atoms_within_3.5_Å_xyz": "H 0.00 0.00 0.00; Zn 0.25 0.01 -1.51; Zn -0.92 1.32 0.53; O -1.79 -0.08 1.59; O 2.00 -1.43 0.11; O 0.75 2.27 0.83; O -0.84 -1.49 -2.06; O 1.09 -0.41 2.48; Zn -1.92 -1.98 0.77; O -2.15 1.95 -0.91; O 2.05 0.18 -2.31; O -0.31 1.23 -3.02; Sn 1.80 1.46 2.36; O -0.53 -3.26 0.29; Zn 2.17 2.49 -0.58; O -3.32 -0.93 -0.30; Sn -0.90 -0.04 3.37", "H's_wavenumbers_cm⁻¹": [1936, 1140, 534], "highest_filled_Kohn–Sham_level_with_over_8%_on_H,_where_near_or_over_the_valence_edge_eV": {"r²SCAN": -0.74, "HSE06": -1.64, "DD-PBE0": -2.43, "HISS": -2.48, "HSE06, relaxed": -1.76}, "formation_energy_eV": {"r²SCAN": 1.94, "HSE06": 1.75, "DD-PBE0": 1.38, "HISS": 1.12, "HSE06, relaxed": 1.72}, "of_which_the_images'_correction_in_r²SCAN_eV": 0.1, "to_add_for_a_free_energy_eV": {"for its H, against 0.05 bar of H₂": {"100 °C": 0.34}}}, {"charge": "−1", "searched_as": "a hydroxyl beside two trapped electrons", "starting_structures": "133, of which 82 gave electrons to the conduction band, 11 went to another place or bonding and 10 trapped their charge elsewhere in the film", "hydrogen_is": "a hydroxyl", "hydrogen": [{"nearest_O_Å": 0.981, "next_O_Å": 1.64, "between_those_O_Å": 2.59, "nearest_O's_metals": "Zn at 2.01 Å (4 O), Sn at 2.08 Å (6 O)", "Bader_charge_e": 0.62}], "trapped_electrons": {"of_the_highest_filled_level": "Sn with 4 O has 29% (and gains 0.92 e)"}, "from_the_chosen_site_Å": 1.75, "film's_change": {"furthest_move": "O by 1.97 Å", "move_over_0.5_Å": "3 O and 2 Sn", "bonds_broken": "3 Sn–O and 3 Zn–O", "bonds_made": "1 Sn–O and 1 Zn–O"}, "atoms_within_3.5_Å_xyz": "H 0.00 0.00 0.00; O -0.58 0.74 -0.27; O 0.75 -1.15 0.89; O -0.60 -1.57 -1.56; Zn -2.06 -0.30 -1.15; O 2.03 0.23 -1.60; Sn -1.32 1.76 1.38; O -1.85 -0.17 2.05; Sn 2.75 -0.66 0.03; Sn 0.06 -0.78 2.73; Sn 1.67 2.32 0.15; Sn 0.16 -2.87 -0.23; O 0.18 1.20 2.65; O -2.25 2.51 -0.21; O 2.17 -2.54 -0.66", "H's_wavenumbers_cm⁻¹": [3352, 1127, 936], "trapped_electrons'_Kohn–Sham_level_eV": {"r²SCAN": 0.1, "HSE06": -0.37, "DD-PBE0": -1.08, "HISS": -0.84, "HSE06, relaxed": -0.56}, "formation_energy_eV": {"r²SCAN": 1.11, "HSE06": 0.94, "DD-PBE0": 0.61, "HISS": 0.65, "HSE06, relaxed": 0.89}, "of_which_the_images'_correction_in_r²SCAN_eV": 0.07, "to_add_for_a_free_energy_eV": {"for its H, against 0.05 bar of H₂": {"100 °C": 0.45}}, "relaxed_at_+1,_in_r²SCAN_at_the_lower_cutoff": {"over_the_form_given_at_+1_eV": 0.84, "film's_furthest_atom_from_its_first_place_Å": 1.42}}], "level_(+1/−1)_from_the_conduction_edge_eV": {"r²SCAN": 1.15, "HSE06": 1.02, "DD-PBE0": 0.69, "HISS": 0.75}, "that_level_with_each_form_at_−1_eV": {"searched as H⁻ on metal": {"r²SCAN": 1.56, "HSE06": 1.42, "DD-PBE0": 1.07, "HISS": 0.99}, "searched as a hydroxyl beside two trapped electrons": {"r²SCAN": 1.15, "HSE06": 1.02, "DD-PBE0": 0.69, "HISS": 0.75}}, "stable_charge_at_the_conduction_edge,_before_any_hop": {"r²SCAN": "+1", "HSE06": "+1", "DD-PBE0": "+1", "HISS": "+1"}, "those_methods_agree_on_it": true, "notes": ["At charge +1, relaxing in HSE06 led to another structure, with a move of 0.8 Å, so that has no value.", "In the first form at −1, it settled outside the places or the bonding that were searched, and the values are for where it went.", "In the second form at −1, in r²SCAN, the highest filled level lies over the conduction edge or within 0.3 eV of it, so in a larger cell the band may take its electrons."], "note_on_the_runs": "A run of rough relaxations has up to four, with the time of all and the steps of the longest.", "run_times": ["rough r²SCAN relaxations of a search, in our DFT code, 70 runs (152 to 153 atoms): 48 to 1,627 s each on 4 vCPUs (AMD EPYC, AMD EPYC 9755, Intel Xeon).", "relaxations with a learned potential, and not DFT, 2 runs (153 atoms): 6 to 7 s each on one shared H100.", "r²SCAN relaxation and single point, in our DFT code, 4 runs (152 to 153 atoms): 146 to 490 s each on 8 vCPUs (AMD EPYC, Intel Xeon).", "single points in HSE06, DD-PBE0, HISS, with the search for lower states, in our DFT code, 4 runs (152 to 153 atoms): 35 to 57 s each on one H100.", "HSE06 relaxation and single point, in our DFT code, 4 runs (152 to 153 atoms): 19 to 40 s each on one H100.", "r²SCAN force constants by finite differences, in our DFT code, 3 runs (153 atoms): 136 to 967 s each on 8 vCPUs (AMD EPYC, Intel Xeon).", "the molecule H₂ in each method, in our DFT code (2 atoms): 115 s on 8 vCPUs (AMD EPYC 9755).", "single points in r²SCAN, HSE06, DD-PBE0, HISS, with the search for lower states, in our DFT code (152 atoms): 96 s on one H100.", "single points in HSE06, with the search for lower states, in our DFT code (152 atoms): 32 s on one H100."]}